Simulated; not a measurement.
{"formula": "RbSrVBr6", "space_group": "P-31c", "property": "relaxed structure and formation energy", "method": {"name": "r²SCAN+U+rVV10 (U = 1 eV on V)", "program": "dft", "known_error": "On oxides and halides with a U in our tests, it missed measured formation enthalpies by 0.03 eV per atom and volumes by 2% on average. Its competing phases and elements may have used any of our builds. Put on one zero, their energies agreed within 0.13 meV per atom in nine of ten, but about one magnetic run in fifty ended in another state."}, "notes": ["A learned potential took the relaxation's first steps, and DFT finished it. No distortion of lower symmetry was looked for, except any that an order of spins or orbitals brings, so the crystal may be unstable against one.", "The hull is built from a list of measured and predicted phases of these elements, in the same method. Most of those were relaxed by a learned potential and then loosely by DFT, which in a few left the potential's cell as it was.", "The energies of the metals with a U, and of O₂, F₂ and Cl₂, each have a shift that is fitted to measured formation enthalpies.", "The formation energy is relative to bcc Rb, fcc Sr (ferromagnetic in r²SCAN+rVV10, unlike the real metal; the moments lower that metal by about 8 meV per Sr atom), V's fitted energy and solid Br₂.", "Our list of phases has no other structure of this formula, so none was compared.", "In our tests on five chlorides and bromides, the gap in r²SCAN with a U was up to 1.5 eV too narrow.", "r²SCAN+U+rVV10 can choose the wrong magnetic order, or give one to a crystal that really has none."], "caution": "Some of these results are doubtful; see the notes after them.", "values": {"formation_energy_eV_per_atom": -1.671, "energy_above_hull_meV_per_atom": 72, "band_gap_eV": 1.48, "gap_is_direct": false, "least_direct_gap_eV": 1.57, "density_g_per_cm3": 3.6, "volume_Å3_per_atom": 36.04, "magnetic_order": "ferromagnetic", "kind_of_order_is_decided_in_this_method": false, "net_moment_μB_per_formula_unit": 2.0, "dimensions_of_bonding": 3, "is_polar": false, "nearest_neighbours_Å": {"V–Br": 2.56, "Sr–Br": 3.03, "Rb–Br": 3.34}, "neighbours": {"Rb": "6 Br at 3.34 Å [RbBr₆ octahedron]", "Sr": "6 Br at 3.03 Å [SrBr₆ octahedron, angles 72 to 98°]", "V": "6 Br at 2.56 Å [VBr₆ octahedron]", "Br": "1 V at 2.56 Å, 1 Sr at 3.03 Å and 1 Rb at 3.34 Å"}, "lowest_mixture_of_other_formulas": [{"formula": "RbSr2Br5", "space_group": "P2_1/c", "share_of_atoms": 0.444, "formation_energy_eV_per_atom": -2.347, "structure_is_from": "the Materials Project"}, {"formula": "VBr3", "space_group": "P-1", "share_of_atoms": 0.296, "formation_energy_eV_per_atom": -1.048, "structure_is_by_analogy": true}, {"formula": "Rb3V2Br9", "space_group": "P6_3/mmc", "share_of_atoms": 0.259, "formation_energy_eV_per_atom": -1.499, "structure_is_from": "the Materials Project"}], "energy_above_that_mixture_meV_per_atom": 72}, "structure": {"cell": {"a": 7.415, "c": 13.626}, "sites": [["Rb", "2b", 0, 0, 0], ["Sr", "2c", "1/3", "2/3", 0.25], ["V", "2d", "2/3", "1/3", 0.25], ["Br", "12i", 0.0477, 0.392, 0.6397]], "relaxed_in": "r²SCAN+U+rVV10 (U = 1 eV on V)", "before_relaxation": {"source": "a calculated one from the Alexandria database", "space_group": "P-31c", "cell": {"a": 7.455, "c": 14.681}, "sites": [["Rb", "2b", 0, 0, 0], ["Sr", "2c", "1/3", "2/3", 0.25], ["V", "2d", "2/3", "1/3", 0.25], ["Br", "12i", 0.0494, 0.3936, 0.6464]]}}, "notes_on_the_results": {"notes": ["Through its 6 Br, Sr shares edges with 3 V. Through its 6 Br, V shares edges with 3 Sr. That count leaves out Rb.", "The magnetic order is undecided, since the lowest states are too close to rank with confidence. The spins lie 7.4 Å or more apart and hardly couple, so they would be paramagnetic at all but the lowest temperatures.", "Occupations of the d shells' natural orbitals, out of 1 for each spin, with U = 1 eV on V: V, majority 0.99 × 2, 0.31 × 2, 0.13 and minority 0.23 × 2, 0.08, 0.06 × 2.", "The electrons with a U may settle in several states, and this is the lowest that a search found in this cell.", "The band gap is indirect, from M to Γ. Both edges of the gap belong to the majority spin. The least direct gap within one spin lies at Γ."]}, "run_times": {"relaxation_and_ground_state": ["The learned potential PET-OMat, first guess at the structure, which DFT may not use (18 atoms): 7 s on 4 vCPUs (AMD EPYC).", "r²SCAN+U+rVV10 single point, 6 runs (18 atoms, spin-polarised): from 21 s (12 k-points, light settings) to 60 s (18 k-points, light settings) on 4 vCPUs (Intel Xeon), summing to 3.8 min.", "r²SCAN+U+rVV10 single point, 11 runs (spin-polarised, light settings): from 8 s (18 atoms, 32 k-points) to 58 s (36 atoms, 16 k-points) on 16 vCPUs (Intel Xeon), summing to 4.8 min.", "r²SCAN+U+rVV10 search for the lowest filling of the orbitals, 2 runs (18 atoms, spin-polarised, light settings): 32 s (2×2×2 k-mesh) and 2.9 min (4 k-points) on 4 vCPUs (Intel Xeon).", "r²SCAN+U+rVV10 relaxation, 6 runs (spin-polarised): from 9 s (18 atoms, 18 k-points, 2 steps) to 43 s (36 atoms, 9 k-points, 7 steps) on 16 vCPUs, summing to 2.5 min.", "r²SCAN+U+rVV10 single point (18 atoms, 18 k-points, light settings): 72 s on 4 vCPUs (Intel Xeon).", "r²SCAN+U+rVV10 single point with band energies, 2 runs (18 atoms, 75 k-points, spin-polarised): 17 s (bands at 9 k-points) and 26 s (bands at 29 k-points) on 16 vCPUs (Intel Xeon).", "Together these used 2.7 vCPU-hours."]}}